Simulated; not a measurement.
{"film": "amorphous Al₂SiO₅", "gas": "H₂", "bond": "Si–O", "reaction": "Si–O + H₂ → Si–H + H–O", "method": "Plane-wave PAW DFT in VASP 6.6.1, at Γ, in fixed periodic cells with one molecule and no spin. The learned potential PET-MAD, with D3(BJ), proposed paths from each bond's roomiest sides, chose the bonds that DFT repeats, and chose the optimiser's steps. r²SCAN+rVV10 converged every minimum and saddle on its own forces at 400 eV, and relaxed down both sides of each saddle. Vibrations, and the energies that an outcome or a doubt quotes, are also at those settings. The other energies are single points at those structures, at 600 eV and with harder PAW datasets for most non-metals, in r²SCAN+rVV10, r²SCAN, rev-vdW-DF2 and PBE0-D3(BJ), of which the last three may prefer other structures. The top and the products were also tried as a triplet and with opposed spins, in r²SCAN+rVV10.", "cells": "The film is modelled by 6 periodic cells, with no surface, which were chosen from 8 for a low energy, a wide gap and few dangling bonds. First the learned potential PET-MAD-S 1.6 quenched them from the melt at a median of about 70 K/ps, with springs to keep hot anions from pairing. r²SCAN, in an earlier build of our DFT code, then aged each by keeping whichever of over 100 local disturbances lowered it, and r²SCAN+rVV10 relaxed it to zero stress. This record uses 3 of them, with their atoms relaxed again in VASP.", "atoms_in_a_cell": {"Al": 28, "O": 70, "Si": 14}, "check_against_measurements": "These reactions missed our check against the literature, which is thin, and covers only H₂O and H₂ at Si–O, Ge–O, Si–Si and Si–N. With zero-point energies, r²SCAN+rVV10's lowest energies of reaction were 0.5 to 1.6 eV under four measured enthalpies, in silica, a sodium silicate and amorphous silicon, with one sign right. That mean error of 1.1 eV, or 530% of their size, misses both our first mark of 35% and the looser 0.3 eV that replaced it. Looking afterwards, we found each measured value between our lowest and typical ones, so these quickly made cells' most strained bonds are probably weaker than those that such measurements see. Only two of three measured orders were right, as H₂ came out harder to free from silicon than from its nitride. Two barriers met their mark of 25% on average, which says little: H₂'s release from silicon was 36% too high, and SiO₂'s typical barrier for H₂O matched a value that a model only extrapolates from the growth of cracks.", "known_errors": "In 14 such reactions of small molecules, all four functionals put the top too low against CCSD(T), by 0.16 to 0.23 eV on average (12 to 18%). So their agreement doesn't bound the error, and a rate may be 10³ to 10⁴ times too high at 25 °C, though tunnelling would raise the true one. Their energies of reaction were 0.03 to 0.05 eV off (4 to 8%). At 26 bonds in films, none of them a sulphide or selenide, our second DFT code agreed in r²SCAN+rVV10 to about 0.01 eV (1 to 2%). So did a 2×2×2 mesh, but for In₂O₃ and silicon's Si–Si, where it was 0.05 to 0.08 eV higher (3 to 13%). The search can miss the molecule's lowest pose near a bond, which leaves a barrier too low. The rest is by the learned potential. In a cell twice as wide, tops moved by 0.05 eV on average (3%) and products by 0.08 eV (13%), mostly down. The choice of random bonds leaves a typical value unsure by about 0.2 eV (11% of a top, and 27% of an energy of reaction), and a lowest value depends on these cells' few most strained bonds. The search is less sure in a film with a metal. In three of six such cases, twice the effort found a top or products 0.3 to 0.4 eV lower (about half the lowest values' mean size). It moved medians by up to 0.4 eV (45% of their mean size) for H₂O, and by up to 1.9 eV (160%) for HBr in Al₂O₃, so a large molecule's typical values in a dense film mean little.", "definitions": "The molecule H–Y splits across one of the film's bonds M–X, to give M–Y and X–H. Here M is Si, X is O, and Y is the molecule's other H. In a silicate X may have no second Si, so that the reaction there cuts no bridge between two Si. Energies over the free gas include the strain of making room in a cell of fixed volume, which a surface would spare, and which can outweigh the bonds' own energies in a dense film or for a large molecule. The molecule reacts alone, inside the film. A second molecule, a surface, a charge or a radical can lower the barrier greatly. Other reactions, as where H goes to an atom that isn't bonded to M, weren't searched, and may be easier or end lower. These products too may lie lower once they have moved further apart. The top is the path's highest saddle, and the barrier counts from the lowest minimum found before it, which is usually the intact molecule near the bond or bound to M. Its way through the film to that minimum isn't included, and may be the slower step. The potential also proposed other forms of the molecule and of the products near the path's two ends, and the ways between those and the path weren't followed. The energy of reaction is that of the products' lowest form found. Where the film relaxed lower once the gas was taken away, energies count from that. Rates are for one bond, by harmonic transition-state theory, with no tunnelling or back reaction. Only the molecule, M, X and X's own H vibrate, none more softly than 60 cm⁻¹. A prefactor goes with the barrier as given, and so holds the zero-point term. The rate at 1 bar is the rate once there times the chance that a molecule is there, in equilibrium with an ideal gas, and free energies have each gas at 1 bar. The film needn't last at these temperatures.", "search": "The cells have 170 such bonds. The potential searched 24 at random, and 24 more whose tops or products were their cell's lowest in a quicker look at the rest. At the random ones it found a saddle at 21, no path at 2 and other bonds reacting too or instead at 1. Those counts aren't DFT's.", "summary_eV": {"the lowest top over the free gas": {"r²SCAN+rVV10": 1.42, "r²SCAN": 1.58, "rev-vdW-DF2": 1.26, "PBE0-D3(BJ)": 1.42, "note": "M and X stay bonded."}, "the barrier at the bond with the lowest top": {"r²SCAN+rVV10": 1.34, "r²SCAN": 1.38, "rev-vdW-DF2": 1.14, "PBE0-D3(BJ)": 1.37, "note": "M and X stay bonded."}, "the lowest energy of reaction": {"r²SCAN+rVV10": 0.47, "r²SCAN": 0.56, "rev-vdW-DF2": 0.61, "PBE0-D3(BJ)": 0.31}, "a typical top over the free gas": {"r²SCAN+rVV10": 2.71, "r²SCAN": 2.81, "rev-vdW-DF2": 2.7, "PBE0-D3(BJ)": 2.62, "note": "It's over 3 bonds. M and X stay bonded at 1 of them."}, "a typical barrier": {"r²SCAN+rVV10": 2.66, "r²SCAN": 2.65, "rev-vdW-DF2": 2.59, "PBE0-D3(BJ)": 2.61, "note": "It's over 3 bonds. M and X stay bonded at 1 of them."}, "a typical energy of reaction": {"r²SCAN+rVV10": 1.53, "r²SCAN": 1.66, "rev-vdW-DF2": 1.44, "PBE0-D3(BJ)": 1.43, "note": "It's over 3 bonds. M and X stay bonded at 1 of them."}}, "methods_agree_on": {"the sign of the lowest energy of reaction": true, "the sign of a typical energy of reaction": true, "the order of the bonds' tops": false, "the order of their energies of reaction": false}, "bonds": [{"cell": 1, "atoms_M_and_X": [103, 83], "chosen_for": "being typical", "outcome": "The path has one saddle.", "over_the_free_gas_and_the_bare_film_eV": {"before the top": {"r²SCAN+rVV10": 0.08, "r²SCAN": 0.2, "rev-vdW-DF2": 0.11, "PBE0-D3(BJ)": 0.05}, "top": {"r²SCAN+rVV10": 2.76, "r²SCAN": 2.88, "rev-vdW-DF2": 2.7, "PBE0-D3(BJ)": 2.71}, "products": {"r²SCAN+rVV10": 1.47, "r²SCAN": 1.59, "rev-vdW-DF2": 1.43, "PBE0-D3(BJ)": 1.35}}, "barrier_eV": {"r²SCAN+rVV10": 2.68, "r²SCAN": 2.68, "rev-vdW-DF2": 2.59, "PBE0-D3(BJ)": 2.66}, "r²SCAN+rVV10": {"zero-point_energies_to_add_eV": {"before the top": 0.12, "top": 0.16, "products": 0.28}, "top's_imaginary_wavenumber_with_the_rest_of_the_film_held_per_cm": 682, "bare_film": {"M's_neighbours_Å": "O 1.62, O 1.64, O 1.64, O 1.68", "X's_neighbours_Å": "Si 1.64, Al 1.83, Al 1.92", "angles_at_X_from_M_degrees": [128, 132], "distances_Å": {"M–X": 1.64}, "Bader_charges": {"M": 3.22, "X": -1.66}, "gap_at_Γ_eV": {"r²SCAN+rVV10": 4.53, "PBE0-D3(BJ)": 6.51}}, "before the top": {"distances_Å": {"M–X": 1.65, "M–Y": 5.04, "Y–H": 0.75, "X–H": 3.72}, "Bader_charges": {"M": 3.22, "X": -1.66, "Y": 0.04, "H": -0.04}, "Y's_neighbours_Å": "H 0.75", "gap_at_Γ_eV": {"r²SCAN+rVV10": 4.65, "PBE0-D3(BJ)": 6.62}}, "top": {"distances_Å": {"M–X": 1.98, "M–Y": 1.55, "Y–H": 1.07, "X–H": 1.16}, "Bader_charges": {"M": 3.17, "X": -1.53, "Y": -0.59, "H": 0.5}, "other_bonds_changed": {"made": {"Si(M)–H(H)": 1}}, "gap_at_Γ_eV": {"r²SCAN+rVV10": 4.64, "PBE0-D3(BJ)": 6.61}}, "products": {"distances_Å": {"M–X": 2.81, "M–Y": 1.43, "Y–H": 3.18, "X–H": 0.98}, "Bader_charges": {"M": 3.07, "X": -1.52, "Y": -0.64, "H": 0.66}, "Y's_neighbours_Å": "Si 1.43", "other_bonds_changed": {"made": {"Al–O": 1}}, "gap_at_Γ_eV": {"r²SCAN+rVV10": 4.66, "PBE0-D3(BJ)": 6.64}}, "atoms_about_M_at_the_top_Å": "Si(M) 0.00 0.00 0.00; H(Y) -0.20 -0.76 -1.34; O 0.32 -1.13 1.10; O 1.40 0.56 -0.71; O -0.25 1.54 0.72; H(H) -1.22 -0.70 -1.01; O(X) -1.95 -0.25 -0.23; Al 1.35 2.15 0.06; Si -0.52 -2.57 1.07; O -0.70 -2.90 -0.51; O 2.14 -1.87 -1.26; O -1.63 0.45 -2.66; O -2.04 -2.22 1.59; Al 0.71 -2.97 -1.56; Al -3.00 0.37 -1.65; Al -3.11 -1.69 0.23; O 0.17 -2.70 -3.15; O -3.90 -1.12 -1.37; O -4.10 -0.91 1.49", "rates": {"25 °C": {"log10_prefactor_per_s": 11.8, "log10_rate_once_there_per_s": -33.5, "log10_rate_at_1_bar_per_s": -41.9, "its_range_over_the_methods": [-43.8, -40.9], "free_energy_of_reaction_eV": 2.05}, "400 °C": {"log10_prefactor_per_s": 11.9, "log10_rate_once_there_per_s": -8.1, "log10_rate_at_1_bar_per_s": -15.0, "its_range_over_the_methods": [-15.9, -14.6], "free_energy_of_reaction_eV": 2.54}, "900 °C": {"log10_prefactor_per_s": 11.8, "log10_rate_once_there_per_s": 0.3, "log10_rate_at_1_bar_per_s": -5.9, "its_range_over_the_methods": [-6.4, -5.6], "free_energy_of_reaction_eV": 3.2}}}}, {"cell": 1, "atoms_M_and_X": [112, 44], "chosen_for": "a low top", "outcome": "The path has 2 saddles. With the rest of the film held, the reacting atoms have no unstable vibration at the top, so their softest stands in for it, and any rate is rougher. M and X stay bonded in the products.", "over_the_free_gas_and_the_bare_film_eV": {"before the top": {"r²SCAN+rVV10": 0.08, "r²SCAN": 0.2, "rev-vdW-DF2": 0.12, "PBE0-D3(BJ)": 0.05}, "top": {"r²SCAN+rVV10": 1.42, "r²SCAN": 1.58, "rev-vdW-DF2": 1.26, "PBE0-D3(BJ)": 1.42}, "products": {"r²SCAN+rVV10": 0.87, "r²SCAN": 1.0, "rev-vdW-DF2": 0.8, "PBE0-D3(BJ)": 0.79}}, "barrier_eV": {"r²SCAN+rVV10": 1.34, "r²SCAN": 1.38, "rev-vdW-DF2": 1.14, "PBE0-D3(BJ)": 1.37}, "r²SCAN+rVV10": {"zero-point_energies_to_add_eV": {"before the top": 0.13, "top": 0.15, "products": 0.25}, "each_step's_start,_saddle_and_end_over_the_path's_start,_at_the_search's_settings,_eV": [[0.0, 1.1, 1.0], [1.0, 1.32, 0.79]], "bare_film": {"M's_neighbours_Å": "O 1.57, O 1.59, O 1.66, O 1.69", "X's_neighbours_Å": "Si 1.57, Al 1.75", "angles_at_X_from_M_degrees": [147], "distances_Å": {"M–X": 1.57}, "Bader_charges": {"M": 3.24, "X": -1.62}, "gap_at_Γ_eV": {"r²SCAN+rVV10": 4.53, "PBE0-D3(BJ)": 6.51}}, "before the top": {"distances_Å": {"M–X": 1.57, "M–Y": 2.82, "Y–H": 0.75, "X–H": 2.42}, "Bader_charges": {"M": 3.24, "X": -1.62, "Y": -0.05, "H": 0.04}, "Y's_neighbours_Å": "H 0.75", "gap_at_Γ_eV": {"r²SCAN+rVV10": 4.64, "PBE0-D3(BJ)": 6.61}}, "top": {"distances_Å": {"M–X": 1.68, "M–Y": 1.96, "Y–H": 2.61, "X–H": 1.02}, "Bader_charges": {"M": 3.15, "X": -1.54, "Y": -0.68, "H": 0.67}, "other_bonds_changed": {"made": {"Al–O": 1}}, "gap_at_Γ_eV": {"r²SCAN+rVV10": 4.16, "PBE0-D3(BJ)": 5.82}}, "products": {"distances_Å": {"M–X": 1.74, "M–Y": 1.5, "Y–H": 2.59, "X–H": 1.0}, "Bader_charges": {"M": 3.13, "X": -1.53, "Y": -0.68, "H": 0.67}, "Y's_neighbours_Å": "Si 1.50", "gap_at_Γ_eV": {"r²SCAN+rVV10": 4.05, "PBE0-D3(BJ)": 5.83}}, "atoms_about_M_at_the_top_Å": "Si(M) 0.00 0.00 0.00; O 1.14 0.14 1.11; O -1.30 -1.01 -0.12; O(X) -0.20 1.08 -1.28; O 0.90 -1.24 -0.94; H(Y) -1.10 1.28 1.00; H(H) -1.16 0.90 -1.58; Al -0.44 -2.46 -1.00; Al 0.54 2.65 -1.89; O -2.53 0.64 -2.21; O 1.29 3.21 -0.18; O 2.26 1.94 -1.98; Al -1.82 2.67 2.18; O -0.90 3.76 -0.83; Si -3.64 -0.36 -1.61; O -0.45 3.73 1.81; O -3.01 1.40 2.78; O -0.80 2.86 -3.29; Al -2.22 1.84 -3.50", "rates": {"25 °C": {"log10_prefactor_per_s": 12.0, "log10_rate_once_there_per_s": -10.6, "log10_rate_at_1_bar_per_s": -19.1, "its_range_over_the_methods": [-21.8, -16.4], "free_energy_of_reaction_eV": 1.43}, "400 °C": {"log10_prefactor_per_s": 12.0, "log10_rate_once_there_per_s": 1.9, "log10_rate_at_1_bar_per_s": -5.0, "its_range_over_the_methods": [-6.2, -3.8], "free_energy_of_reaction_eV": 1.93}, "900 °C": {"log10_prefactor_per_s": 11.8, "log10_rate_once_there_per_s": 6.1, "log10_rate_at_1_bar_per_s": -0.2, "its_range_over_the_methods": [-0.8, 0.5], "free_energy_of_reaction_eV": 2.6}}}}, {"cell": 3, "atoms_M_and_X": [100, 30], "chosen_for": "being typical", "outcome": "The path has one saddle. With the rest of the film held, the reacting atoms have no unstable vibration at the top, so their softest stands in for it, and any rate is rougher. The products' lowest form is 0.21 eV under the path's own end. M and X stay bonded in the products.", "over_the_free_gas_and_the_bare_film_eV": {"before the top": {"r²SCAN+rVV10": 0.21, "r²SCAN": 0.31, "rev-vdW-DF2": 0.34, "PBE0-D3(BJ)": 0.15}, "top": {"r²SCAN+rVV10": 2.7, "r²SCAN": 2.77, "rev-vdW-DF2": 2.86, "PBE0-D3(BJ)": 2.52}, "products": {"r²SCAN+rVV10": 1.61, "r²SCAN": 1.74, "rev-vdW-DF2": 1.51, "PBE0-D3(BJ)": 1.49}}, "barrier_eV": {"r²SCAN+rVV10": 2.49, "r²SCAN": 2.46, "rev-vdW-DF2": 2.52, "PBE0-D3(BJ)": 2.37}, "r²SCAN+rVV10": {"zero-point_energies_to_add_eV": {"before the top": 0.12, "top": 0.21, "products": 0.29}, "bare_film": {"M's_neighbours_Å": "O 1.62, O 1.67, O 1.73, O 1.78, O 1.78", "X's_neighbours_Å": "Si 1.62, Al 1.81, Al 2.04", "angles_at_X_from_M_degrees": [93, 132], "distances_Å": {"M–X": 1.62}, "Bader_charges": {"M": 3.24, "X": -1.65}, "gap_at_Γ_eV": {"r²SCAN+rVV10": 4.63, "PBE0-D3(BJ)": 6.62}}, "before the top": {"distances_Å": {"M–X": 1.62, "M–Y": 5.09, "Y–H": 0.74, "X–H": 3.89}, "Bader_charges": {"M": 3.24, "X": -1.65, "Y": -0.02, "H": 0.02}, "Y's_neighbours_Å": "H 0.74", "gap_at_Γ_eV": {"r²SCAN+rVV10": 4.71, "PBE0-D3(BJ)": 6.69}}, "top": {"distances_Å": {"M–X": 1.74, "M–Y": 2.49, "Y–H": 1.3, "X–H": 1.04}, "Bader_charges": {"M": 3.24, "X": -1.51, "Y": -0.7, "H": 0.57}, "other_bonds_changed": {"made": {"Al–H(Y)": 1, "Al–O": 2}, "parted": {"Al–O": 2, "Al–O(X)": 1}}, "gap_at_Γ_eV": {"r²SCAN+rVV10": 4.41, "PBE0-D3(BJ)": 6.19}}, "products": {"distances_Å": {"M–X": 1.75, "M–Y": 1.55, "Y–H": 3.21, "X–H": 0.98}, "Bader_charges": {"M": 3.2, "X": -1.52, "Y": -0.76, "H": 0.65}, "Y's_neighbours_Å": "Si 1.55, Al 1.88", "other_bonds_changed": {"made": {"Al–O": 1}}, "gap_at_Γ_eV": {"r²SCAN+rVV10": 4.16, "PBE0-D3(BJ)": 5.96}}, "atoms_about_M_at_the_top_Å": "Si(M) 0.00 0.00 0.00; O 0.07 -1.63 0.24; O -0.71 0.36 1.44; O(X) 1.36 1.04 0.29; O -1.30 0.51 -1.05; O 1.00 -0.40 -1.48; H(H) 1.95 0.20 0.50; H(Y) 2.05 -1.00 0.99; Al 1.73 -2.04 -0.92; Al -0.78 2.02 2.01; Si -2.40 1.71 -0.41; Al -0.46 -2.45 1.73; Al 2.52 2.05 1.29; O 0.97 2.46 2.35; O 1.56 -2.98 2.02; O 2.40 2.21 -2.22; Al 3.66 -0.95 1.16; O 3.72 0.77 1.34; O 3.63 -1.81 -0.49; O 2.54 3.51 0.02; O 4.50 -1.89 2.38", "rates": {"25 °C": {"log10_prefactor_per_s": 10.9, "log10_rate_once_there_per_s": -31.2, "log10_rate_at_1_bar_per_s": -41.6, "its_range_over_the_methods": [-44.4, -38.5], "free_energy_of_reaction_eV": 2.21}, "400 °C": {"log10_prefactor_per_s": 11.3, "log10_rate_once_there_per_s": -7.4, "log10_rate_at_1_bar_per_s": -15.0, "its_range_over_the_methods": [-16.2, -13.6], "free_energy_of_reaction_eV": 2.72}, "900 °C": {"log10_prefactor_per_s": 11.2, "log10_rate_once_there_per_s": 0.5, "log10_rate_at_1_bar_per_s": -6.0, "its_range_over_the_methods": [-6.7, -5.2], "free_energy_of_reaction_eV": 3.41}}}}, {"cell": 3, "atoms_M_and_X": [101, 37], "chosen_for": "being typical", "outcome": "The path has one saddle. The barrier counts from another minimum of the molecule's, which lies 0.12 eV under the path's start.", "over_the_free_gas_and_the_bare_film_eV": {"before the top": {"r²SCAN+rVV10": -0.14, "r²SCAN": -0.03, "rev-vdW-DF2": -0.11, "PBE0-D3(BJ)": -0.16}, "top": {"r²SCAN+rVV10": 2.66, "r²SCAN": 2.77, "rev-vdW-DF2": 2.54, "PBE0-D3(BJ)": 2.63}, "products": {"r²SCAN+rVV10": 1.52, "r²SCAN": 1.64, "rev-vdW-DF2": 1.37, "PBE0-D3(BJ)": 1.46}}, "barrier_eV": {"r²SCAN+rVV10": 2.8, "r²SCAN": 2.81, "rev-vdW-DF2": 2.65, "PBE0-D3(BJ)": 2.79}, "r²SCAN+rVV10": {"zero-point_energies_to_add_eV": {"before the top": 0.09, "top": 0.13, "products": 0.27}, "top's_imaginary_wavenumber_with_the_rest_of_the_film_held_per_cm": 1054, "bare_film": {"M's_neighbours_Å": "O 1.58, O 1.61, O 1.63, O 1.68", "X's_neighbours_Å": "Si 1.61, Si 1.63", "angles_at_X_from_M_degrees": [144], "distances_Å": {"M–X": 1.61}, "Bader_charges": {"M": 3.25, "X": -1.64}, "gap_at_Γ_eV": {"r²SCAN+rVV10": 4.63, "PBE0-D3(BJ)": 6.62}}, "before the top": {"distances_Å": {"M–X": 1.61, "M–Y": 3.57, "Y–H": 0.75, "X–H": 4.35}, "Bader_charges": {"M": 3.25, "X": -1.64, "Y": 0.0, "H": 0.0}, "Y's_neighbours_Å": "H 0.75", "gap_at_Γ_eV": {"r²SCAN+rVV10": 4.69, "PBE0-D3(BJ)": 6.67}}, "top": {"distances_Å": {"M–X": 1.8, "M–Y": 1.62, "Y–H": 1.11, "X–H": 1.14}, "Bader_charges": {"M": 3.19, "X": -1.54, "Y": -0.57, "H": 0.51}, "other_bonds_changed": {"made": {"Al–O": 1}}, "gap_at_Γ_eV": {"r²SCAN+rVV10": 4.64, "PBE0-D3(BJ)": 6.59}}, "products": {"distances_Å": {"M–X": 2.77, "M–Y": 1.46, "Y–H": 2.24, "X–H": 0.98}, "Bader_charges": {"M": 3.11, "X": -1.5, "Y": -0.67, "H": 0.66}, "Y's_neighbours_Å": "Si 1.46", "gap_at_Γ_eV": {"r²SCAN+rVV10": 4.66, "PBE0-D3(BJ)": 6.64}}, "atoms_about_M_at_the_top_Å": "Si(M) 0.00 0.00 0.00; H(Y) -0.74 1.07 0.97; O -1.45 -0.22 -0.70; O 0.94 0.96 -0.94; O 0.38 -1.65 -0.30; H(H) 0.15 0.81 1.58; O(X) 1.00 0.05 1.50; Al -1.20 -2.17 -1.15; Si 1.92 -0.59 2.71; O 0.70 2.94 1.80; O 0.97 -1.62 3.49; O 3.15 -1.37 2.01; Al -0.29 2.84 3.24; O 2.31 0.61 3.65; O -1.81 2.06 3.43", "rates": {"25 °C": {"log10_prefactor_per_s": 11.7, "log10_rate_once_there_per_s": -35.7, "log10_rate_at_1_bar_per_s": -39.5, "its_range_over_the_methods": [-41.4, -37.5], "free_energy_of_reaction_eV": 2.09}, "400 °C": {"log10_prefactor_per_s": 11.6, "log10_rate_once_there_per_s": -9.3, "log10_rate_at_1_bar_per_s": -13.8, "its_range_over_the_methods": [-14.6, -12.9], "free_energy_of_reaction_eV": 2.58}, "900 °C": {"log10_prefactor_per_s": 11.5, "log10_rate_once_there_per_s": -0.5, "log10_rate_at_1_bar_per_s": -5.1, "its_range_over_the_methods": [-5.5, -4.6], "free_energy_of_reaction_eV": 3.25}}}}, {"cell": 3, "atoms_M_and_X": [104, 91], "chosen_for": "a low top", "outcome": "The path has one saddle. M and X stay bonded in the products.", "over_the_free_gas_and_the_bare_film_eV": {"before the top": {"r²SCAN+rVV10": 0.11, "r²SCAN": 0.22, "rev-vdW-DF2": 0.19, "PBE0-D3(BJ)": 0.07}, "top": {"r²SCAN+rVV10": 1.67, "r²SCAN": 1.79, "rev-vdW-DF2": 1.71, "PBE0-D3(BJ)": 1.58}, "products": {"r²SCAN+rVV10": 0.95, "r²SCAN": 1.06, "rev-vdW-DF2": 0.85, "PBE0-D3(BJ)": 0.87}}, "barrier_eV": {"r²SCAN+rVV10": 1.56, "r²SCAN": 1.57, "rev-vdW-DF2": 1.52, "PBE0-D3(BJ)": 1.51}, "r²SCAN+rVV10": {"zero-point_energies_to_add_eV": {"before the top": 0.14, "top": 0.15, "products": 0.25}, "top's_imaginary_wavenumber_with_the_rest_of_the_film_held_per_cm": 588, "bare_film": {"M's_neighbours_Å": "O 1.57, O 1.60, O 1.64, O 1.65", "X's_neighbours_Å": "Si 1.57, Al 1.77", "angles_at_X_from_M_degrees": [121], "distances_Å": {"M–X": 1.57}, "Bader_charges": {"M": 3.24, "X": -1.62}, "gap_at_Γ_eV": {"r²SCAN+rVV10": 4.63, "PBE0-D3(BJ)": 6.62}}, "before the top": {"distances_Å": {"M–X": 1.58, "M–Y": 3.12, "Y–H": 0.74, "X–H": 2.24}, "Bader_charges": {"M": 3.24, "X": -1.62, "Y": 0.0, "H": -0.02}, "Y's_neighbours_Å": "H 0.74", "gap_at_Γ_eV": {"r²SCAN+rVV10": 4.69, "PBE0-D3(BJ)": 6.67}}, "top": {"distances_Å": {"M–X": 1.68, "M–Y": 2.16, "Y–H": 1.25, "X–H": 1.08}, "Bader_charges": {"M": 3.24, "X": -1.52, "Y": -0.64, "H": 0.57}, "other_bonds_changed": {"made": {"Al–H(Y)": 1}}, "gap_at_Γ_eV": {"r²SCAN+rVV10": 4.08, "PBE0-D3(BJ)": 5.75}}, "products": {"distances_Å": {"M–X": 1.82, "M–Y": 1.55, "Y–H": 2.46, "X–H": 0.98}, "Bader_charges": {"M": 3.17, "X": -1.48, "Y": -0.72, "H": 0.65}, "Y's_neighbours_Å": "Si 1.55", "gap_at_Γ_eV": {"r²SCAN+rVV10": 4.67, "PBE0-D3(BJ)": 6.54}}, "atoms_about_M_at_the_top_Å": "Si(M) 0.00 0.00 0.00; O -0.93 -0.21 1.28; O -0.81 -0.16 -1.39; O 1.14 -1.19 -0.11; O(X) 1.10 1.26 0.18; H(H) 0.28 1.95 0.13; H(Y) -0.90 1.94 -0.29; Al -1.09 1.56 -2.11; Si -2.17 0.60 1.97; Al 2.00 1.85 -1.35; O 0.72 1.75 -2.57; O 2.96 0.38 -1.69; O -3.29 1.13 0.93; O 1.19 3.55 -0.90; O -2.90 1.99 -1.58; O -1.14 3.34 -2.45; O 0.26 4.59 1.52; Si 1.06 4.83 0.06", "rates": {"25 °C": {"log10_prefactor_per_s": 12.4, "log10_rate_once_there_per_s": -14.0, "log10_rate_at_1_bar_per_s": -23.2, "its_range_over_the_methods": [-25.2, -21.7], "free_energy_of_reaction_eV": 1.5}, "400 °C": {"log10_prefactor_per_s": 12.2, "log10_rate_once_there_per_s": 0.5, "log10_rate_at_1_bar_per_s": -6.8, "its_range_over_the_methods": [-7.7, -6.2], "free_energy_of_reaction_eV": 1.99}, "900 °C": {"log10_prefactor_per_s": 12.1, "log10_rate_once_there_per_s": 5.3, "log10_rate_at_1_bar_per_s": -1.3, "its_range_over_the_methods": [-1.8, -0.9], "free_energy_of_reaction_eV": 2.65}}}}, {"cell": 3, "atoms_M_and_X": [109, 40], "chosen_for": "low products", "outcome": "The path has 2 saddles. The barrier counts from another minimum of the molecule's, which lies 0.02 eV under the path's start.", "over_the_free_gas_and_the_bare_film_eV": {"before the top": {"r²SCAN+rVV10": -0.18, "r²SCAN": -0.07, "rev-vdW-DF2": -0.16, "PBE0-D3(BJ)": -0.21}, "top": {"r²SCAN+rVV10": 1.66, "r²SCAN": 1.78, "rev-vdW-DF2": 1.59, "PBE0-D3(BJ)": 1.63}, "products": {"r²SCAN+rVV10": 0.47, "r²SCAN": 0.56, "rev-vdW-DF2": 0.61, "PBE0-D3(BJ)": 0.31}}, "barrier_eV": {"r²SCAN+rVV10": 1.84, "r²SCAN": 1.85, "rev-vdW-DF2": 1.75, "PBE0-D3(BJ)": 1.84}, "r²SCAN+rVV10": {"zero-point_energies_to_add_eV": {"before the top": 0.1, "top": 0.09, "products": 0.24}, "top's_imaginary_wavenumber_with_the_rest_of_the_film_held_per_cm": 1250, "each_step's_start,_saddle_and_end_over_the_path's_start,_at_the_search's_settings,_eV": [[0.0, 1.79, 0.71], [0.71, 0.84, 0.64]], "bare_film": {"M's_neighbours_Å": "O 1.57, O 1.61, O 1.65, O 1.76", "X's_neighbours_Å": "Si 1.61, Al 1.76", "angles_at_X_from_M_degrees": [113], "distances_Å": {"M–X": 1.61}, "Bader_charges": {"M": 3.22, "X": -1.62}, "gap_at_Γ_eV": {"r²SCAN+rVV10": 4.63, "PBE0-D3(BJ)": 6.62}}, "before the top": {"distances_Å": {"M–X": 1.61, "M–Y": 3.87, "Y–H": 0.76, "X–H": 2.28}, "Bader_charges": {"M": 3.22, "X": -1.62, "Y": -0.05, "H": 0.05}, "Y's_neighbours_Å": "H 0.76", "other_bonds_changed": {"made": {"Al–O": 1}}, "gap_at_Γ_eV": {"r²SCAN+rVV10": 4.78, "PBE0-D3(BJ)": 6.76}}, "top": {"distances_Å": {"M–X": 1.73, "M–Y": 1.79, "Y–H": 1.08, "X–H": 1.18}, "Bader_charges": {"M": 3.18, "X": -1.52, "Y": -0.54, "H": 0.49}, "other_bonds_changed": {"made": {"Al–O": 2}}, "gap_at_Γ_eV": {"r²SCAN+rVV10": 4.68, "PBE0-D3(BJ)": 6.66}}, "products": {"distances_Å": {"M–X": 2.95, "M–Y": 1.46, "Y–H": 3.14, "X–H": 0.96}, "Bader_charges": {"M": 3.09, "X": -1.44, "Y": -0.64, "H": 0.62}, "Y's_neighbours_Å": "Si 1.46", "other_bonds_changed": {"made": {"Al–O": 2}, "parted": {"Al–O": 2}}, "gap_at_Γ_eV": {"r²SCAN+rVV10": 4.83, "PBE0-D3(BJ)": 6.8}}, "atoms_about_M_at_the_top_Å": "Si(M) 0.00 0.00 0.00; O -0.02 1.22 -1.08; O 0.80 0.80 1.23; O(X) -1.20 -0.58 1.10; O 1.10 -1.26 -0.55; H(Y) -1.24 -0.85 -0.97; H(H) -1.59 -0.93 0.05; Al 1.75 -0.13 2.41; Al -1.18 0.02 2.81; Al -1.22 1.80 -2.30; Al 1.19 -1.97 -2.26; O -1.23 1.76 2.61; O -0.09 -1.69 -3.36; O -1.59 0.59 -3.47; Si -1.40 -0.91 -3.88; O -1.67 -1.71 3.61; O -2.62 -1.87 -3.42", "rates": {"25 °C": {"log10_prefactor_per_s": 12.5, "log10_rate_once_there_per_s": -18.5, "log10_rate_at_1_bar_per_s": -22.0, "its_range_over_the_methods": [-24.0, -20.8], "free_energy_of_reaction_eV": 1.0}, "400 °C": {"log10_prefactor_per_s": 12.1, "log10_rate_once_there_per_s": -1.6, "log10_rate_at_1_bar_per_s": -6.0, "its_range_over_the_methods": [-6.9, -5.5], "free_energy_of_reaction_eV": 1.44}, "900 °C": {"log10_prefactor_per_s": 11.9, "log10_rate_once_there_per_s": 4.0, "log10_rate_at_1_bar_per_s": -0.6, "its_range_over_the_methods": [-1.1, -0.3], "free_energy_of_reaction_eV": 2.03}}}}], "run_times": ["r²SCAN+rVV10 relaxation of the film alone, in VASP, 3 runs (112 atoms): 148 to 223 s each on 16 vCPUs (AMD EPYC).", "a search for the reaction's paths with the learned potential PET-MAD and D3(BJ), 3 runs (114 atoms): 4,637 to 6,223 s each on 8 vCPUs (AMD EPYC).", "r²SCAN+rVV10 search for the saddle and its two sides, in VASP, with the learned potential PET-MAD choosing the steps, 6 runs (114 atoms): 1,540 to 5,224 s each on 16 vCPUs (AMD EPYC, Intel Xeon).", "r²SCAN+rVV10 relaxation of the products, in VASP, with the learned potential PET-MAD choosing the steps, 6 runs (114 atoms): 177 to 435 s each on 16 vCPUs (AMD EPYC, Intel Xeon).", "single points in r²SCAN+rVV10, then rev-vdW-DF2, then r²SCAN, then PBE0-D3(BJ), in VASP, 21 runs (2 to 114 atoms): 162 to 2,234 s each on 16 vCPUs (AMD EPYC, Intel Xeon).", "r²SCAN+rVV10 vibrations of the reacting atoms, by finite differences, in VASP, 24 runs (112 to 114 atoms): 459 to 2,052 s each on 16 vCPUs (AMD EPYC, Intel Xeon).", "r²SCAN+rVV10 single points with no spin, opposed spins and as a triplet, in VASP, 12 runs (114 atoms): 517 to 3,033 s each on 16 vCPUs (AMD EPYC, Intel Xeon).", "r²SCAN+rVV10 relaxation of the film once the gas is taken out, in VASP, with the learned potential PET-MAD choosing the steps, 6 runs (112 atoms): 174 to 418 s each on 16 vCPUs (AMD EPYC, Intel Xeon).", "r²SCAN+rVV10 relaxation and vibrations of the free gas, in VASP (2 atoms): 198 s on 16 vCPUs (AMD EPYC)."]}